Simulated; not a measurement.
{"formula": "PtAlCrO6", "space_group": "P4_2nm", "property": "phonon spectrum", "method": {"name": "harmonic phonons by finite displacements in r²SCAN", "program": "The DFT code for the forces and phonopy 4.13 for the interpolation, with our own scripts for the force constants and sums", "known_error": "In our tests on crystals that r²SCAN makes magnetic metals, the highest optical frequency at Γ, without any longitudinal shift, was typically 4% from the measured one and at worst 19% (12 crystals), but it gave a stable ferromagnet (hcp Co) a large imaginary mode in two programs."}, "notes": ["The force constants are from frozen waves at 6 distinct wavevectors, on a superlattice that is at least 8 Å across.", "The electrons are smeared by 0.15 eV, which weakens any anomaly that comes from the Fermi surface.", "On a superlattice under 10 Å across the displacements may be off by 5% or more, since it has few of the long waves on which they rest.", "The sums over the modes are given whether or not the crystal survives to each temperature, and leave out anharmonicity, thermal expansion, the electrons' part and the spins' part.", "The k-points can move a metal's low modes far: in our tests a denser mesh raised one by half in one metal, and made a large imaginary one real in another.", "An instability that the Fermi surface causes between the calculated wavevectors could be missed, as could a weak one to a uniform strain.", "The Debye temperature is that of a Debye spectrum with the same mean frequency, and can lie far from the usual one, which rests on the sound waves.", "The dispersion's lines are in the reciprocal axes of the conventional cell, and run from Γ up to the wave that doubles the primitive cell. A point with * is interpolated, which is least sure for the lowest branches, and can make a real mode imaginary. On a superlattice under 10 Å across, a low mode with * can be off by half or more, as one was in our test of HfVGe.", "The values leave out spin–orbit coupling.", "The remaining notes are on the crystal's structure and ground state.", "Without a U, r²SCAN can turn an insulating oxide or halide with moments into a metal.", "r²SCAN can give a metal moments that are too large, or that the real one lacks, and can choose the wrong order."], "caution": "Some of these results are doubtful; see the notes after them.", "values": {"has_imaginary_modes": false, "highest_frequency_cm-1": 782, "optical_frequencies_at_gamma_cm-1": [142, 142, 160, 189, 198, 198, 269, 277, 277, 308, 321, 326, 326, 343, 363, 363, 374, 374, 387, 387, 387, 400, 406, 406, 428, 441, 451, 490, 490, 520, 520, 542, 557, 567, 567, 577, 595, 596, 616, 616, 629, 631, 631, 659, 659, 665, 670, 726, 731, 777, 777], "frequencies_at_zone_boundary_cm-1": {"Z": [78, 78, 87, 87, 145, 145, 208, 208, 237, 237, 252, 252, 301, 301, 328, 328, 360, 360, 362, 362, 384, 384, 385, 385, 403, 403, 436, 436, 444, 444, 489, 489, 524, 524, 561, 561, 567, 567, 587, 587, 616, 616, 620, 620, 632, 632, 653, 653, 664, 664, 730, 730, 777, 777], "M": [112, 112, 153, 153, 155, 155, 209, 209, 236, 236, 276, 276, 302, 302, 317, 317, 331, 331, 341, 341, 361, 361, 384, 384, 405, 405, 423, 423, 450, 450, 497, 497, 527, 527, 541, 541, 582, 582, 582, 582, 596, 596, 624, 624, 634, 634, 668, 668, 687, 687, 719, 719, 767, 767], "A": [128, 128, 128, 128, 178, 182, 208, 208, 248, 248, 282, 286, 286, 289, 302, 303, 321, 321, 337, 346, 352, 352, 357, 365, 428, 428, 438, 439, 455, 455, 499, 499, 527, 527, 538, 541, 570, 577, 585, 585, 606, 608, 624, 624, 634, 634, 664, 664, 681, 694, 714, 722, 764, 770], "X": [140, 140, 159, 159, 168, 168, 210, 210, 238, 238, 268, 268, 290, 290, 321, 321, 328, 328, 358, 358, 369, 369, 392, 392, 394, 394, 427, 427, 446, 446, 500, 500, 547, 547, 558, 558, 568, 568, 582, 582, 596, 596, 642, 642, 651, 651, 673, 673, 685, 685, 708, 708, 777, 777], "R": [141, 141, 160, 160, 181, 181, 199, 199, 245, 245, 277, 277, 282, 282, 318, 318, 331, 331, 343, 343, 363, 363, 378, 378, 408, 408, 426, 426, 456, 456, 502, 502, 539, 539, 558, 558, 578, 578, 587, 587, 598, 598, 640, 640, 650, 650, 669, 669, 686, 686, 708, 708, 777, 777]}, "dispersion_cm-1": {"(ζ, 0, 0)": {"ζ = 0": [0, 0, 0, 142, 142, 160, 189, 198, 198, 269, 277, 277, 308, 321, 326, 326, 343, 363, 363, 374, 374, 387, 387, 387, 400, 406, 406, 428, 441, 451, 490, 490, 520, 520, 542, 557, 567, 567, 577, 595, 596, 617, 617, 629, 631, 631, 659, 659, 665, 670, 726, 731, 777, 777], "ζ = 1/4*": [79, 101, 119, 151, 154, 164, 196, 213, 225, 247, 259, 291, 292, 299, 317, 321, 346, 355, 356, 366, 370, 380, 383, 393, 396, 413, 415, 419, 442, 452, 494, 509, 516, 534, 546, 561, 568, 574, 575, 583, 601, 610, 628, 633, 641, 651, 663, 665, 670, 674, 718, 724, 777, 778], "ζ = 1/2": [140, 140, 159, 159, 168, 168, 210, 210, 238, 238, 268, 268, 290, 290, 321, 321, 328, 328, 358, 358, 369, 369, 392, 392, 394, 394, 427, 427, 446, 446, 500, 500, 547, 547, 558, 558, 568, 568, 582, 582, 596, 596, 642, 642, 651, 651, 673, 673, 685, 685, 708, 708, 777, 777]}, "(ζ, ζ, 0)": {"ζ = 0": [0, 0, 0, 142, 142, 160, 189, 198, 198, 269, 277, 277, 308, 321, 326, 326, 343, 363, 363, 374, 374, 387, 387, 387, 400, 406, 406, 428, 441, 451, 490, 490, 520, 520, 542, 557, 567, 567, 577, 595, 596, 617, 617, 629, 631, 631, 659, 659, 665, 670, 726, 731, 777, 777], "ζ = 1/4*": [76, 107, 148, 163, 164, 166, 206, 218, 238, 246, 248, 275, 285, 303, 307, 325, 340, 347, 358, 359, 368, 372, 382, 387, 403, 411, 415, 420, 447, 452, 496, 504, 525, 532, 547, 559, 572, 574, 575, 586, 596, 609, 626, 637, 639, 650, 664, 668, 673, 683, 711, 726, 769, 780], "ζ = 1/2": [112, 112, 153, 153, 155, 155, 209, 209, 236, 236, 276, 276, 302, 302, 317, 317, 331, 331, 341, 341, 361, 361, 384, 384, 405, 405, 423, 423, 450, 450, 497, 497, 527, 527, 541, 541, 582, 582, 582, 582, 596, 596, 624, 624, 634, 634, 668, 668, 687, 687, 719, 719, 767, 767]}, "(0, 0, ζ)": {"ζ = 0": [0, 0, 0, 142, 142, 160, 189, 198, 198, 269, 277, 277, 308, 321, 326, 326, 343, 363, 363, 374, 374, 387, 387, 387, 400, 406, 406, 428, 441, 451, 490, 490, 520, 520, 542, 557, 567, 567, 577, 595, 596, 617, 617, 629, 631, 631, 659, 659, 665, 670, 726, 731, 777, 777], "ζ = 1/4*": [41, 41, 78, 121, 121, 174, 184, 215, 215, 246, 269, 269, 295, 327, 327, 328, 338, 360, 360, 380, 380, 380, 386, 386, 404, 404, 419, 431, 440, 452, 490, 490, 522, 522, 552, 559, 567, 567, 577, 595, 603, 619, 619, 626, 631, 631, 657, 657, 664, 668, 727, 731, 777, 777], "ζ = 1/2": [78, 78, 87, 87, 145, 145, 208, 208, 237, 237, 252, 252, 301, 301, 328, 328, 360, 360, 362, 362, 384, 384, 385, 385, 403, 403, 436, 436, 444, 444, 489, 489, 524, 524, 561, 561, 567, 567, 587, 587, 616, 616, 620, 620, 632, 632, 653, 653, 664, 664, 730, 730, 777, 777]}}, "density_of_states": {"bin_width_cm-1": 40, "percent_of_modes": [0, 1, 2, 6, 4, 5, 7, 5, 8, 9, 6, 4, 4, 6, 10, 7, 8, 4, 1, 4]}, "mean_frequency_cm-1": 442, "mean_frequency_by_element_cm-1": {"Pt": 213, "Al": 391, "Cr": 320, "O": 509}, "debye_temperature_of_the_mean_frequency_K": 847, "widest_gap_cm-1": 33, "branch_groups": [{"branches": 30, "range_cm-1": [0, 461], "kinetic_energy_percent": {"O": 47, "Pt": 19, "Cr": 18, "Al": 17}}, {"branches": 20, "range_cm-1": [489, 694], "kinetic_energy_percent": {"O": 91}}, {"branches": 2, "range_cm-1": [707, 731], "kinetic_energy_percent": {"O": 96}}, {"branches": 2, "range_cm-1": [764, 782], "kinetic_energy_percent": {"O": 97}}], "zero_point_energy_meV_per_atom": 82.2, "vibrational_free_energy_meV_per_atom": {"50 K": 82, "100 K": 82, "200 K": 77, "298 K": 66, "600 K": 0, "1000 K": -141}, "vibrational_entropy_J_per_K_mol_atoms": {"50 K": 0.4, "100 K": 2.1, "200 K": 7.7, "298 K": 13.5, "600 K": 27.6, "1000 K": 39.6}, "isochoric_heat_capacity_J_per_K_mol_atoms": {"50 K": 1.1, "100 K": 4.5, "200 K": 12.2, "298 K": 17.1, "600 K": 22.5, "1000 K": 24.0}, "isochoric_specific_heat_at_298_K_J_per_g_K": 0.416, "mean_on_site_force_constant_N_per_m": {"Pt": 744, "Al": 265, "Cr": 363, "O": 269}, "rms_displacement_along_one_axis_at_298_K_Å": {"Pt": 0.043, "Al": 0.058, "Cr": 0.052, "O": 0.064}, "rms_displacement_along_one_axis_at_0_K_Å": {"Pt": 0.023, "Al": 0.043, "Cr": 0.035, "O": 0.049}, "rms_displacement_by_axis_at_298_K_Å": {"Pt": {"c": 0.041, "perpendicular to c": 0.044}, "Al": {"c": 0.053, "perpendicular to c": 0.06}, "Cr": {"c": 0.047, "perpendicular to c": 0.055}, "O": {"c": 0.058, "perpendicular to c": 0.067}}}, "structure": {"cell": {"a": 4.428, "c": 8.872}, "sites": [["Pt", "2a", 0, 0, 0], ["Al", "2a", 0, 0, 0.3329], ["Cr", "2a", 0, 0, 0.6645], ["O", "4c", 0.1883, 0.1883, 0.499], ["O", "4c", 0.1996, 0.1996, 0.173], ["O", "4c", 0.1983, 0.1983, 0.8255]], "relaxed_in": "r²SCAN", "starting_structure": "a calculated one from the Alexandria database"}, "ground_state": {"method": "r²SCAN", "program": "dft", "energy_above_hull_meV_per_atom": 21, "magnetic_order": "ferromagnetic"}, "notes_on_the_results": {"notes": ["The zone's boundary is listed only where a wave doubles the cell. The softest mode there has 54% of its kinetic energy on Pt, 25% on O and 14% on Cr, and moves the atoms mostly perpendicular to c.", "It's calculated as a metal, without LO–TO splitting, so if the real crystal has a gap, the top of each band of modes may be too low.", "The forces are those of its calculated ferromagnetic order at 0 K."]}, "run_times": {"this_property": ["r²SCAN single point, 74 runs (spin-polarised): from 17 s (18 atoms, 288 k-points) to 2.1 min (36 atoms, 144 k-points) on 16 vCPUs (AMD EPYC), summing to 1.7 h.", "phonopy, phonon spectrum and thermal properties from given force constants (18 atoms): 2 s on 4 vCPUs (AMD EPYC).", "phonopy, phonon density of states from given force constants (18 atoms): 2 s on 4 vCPUs (AMD EPYC).", "phonopy, phonon dispersion from given force constants (18 atoms): 1 s on 4 vCPUs (AMD EPYC).", "Together these used 27 vCPU-hours."]}}